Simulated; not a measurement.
{"formula": "Na2CuBr4", "space_group": "C2/m", "property": "relaxed structure and formation energy", "method": {"name": "r²SCAN+U+rVV10 (U = 3 eV on Cu)", "program": "dft", "known_error": "On oxides, oxysalts and halides of mono- and divalent Cu in our tests, each left out of the fit of its elements' energies, it missed measured formation enthalpies by 0.02 eV per atom on average. Its competing phases and elements may have used any of our builds. Put on one zero, their energies agreed within 0.13 meV per atom in nine of ten, but about one magnetic run in fifty ended in another state."}, "notes": ["A learned potential took the relaxation's first steps, and DFT finished it. No distortion of lower symmetry was looked for, except any that an order of spins or orbitals brings, so the crystal may be unstable against one.", "The hull is built from a list of measured and predicted phases of these elements, in the same method. Most of those were relaxed by a learned potential and then loosely by DFT, which in a few left the potential's cell as it was.", "The energies of the metals with a U, and of O₂, F₂ and Cl₂, each have a shift that is fitted to measured formation enthalpies.", "A label such as Br1 counts that element's sites, in the structure's order.", "The formation energy is relative to bcc Na, Cu's fitted energy and solid Br₂.", "Its gap is called direct or indirect in the zone of the magnetic cell, which is twice as large as the crystal's primitive cell and folds its bands.", "In our tests on five chlorides and bromides, the gap in r²SCAN with a U was up to 1.5 eV too narrow.", "r²SCAN+U+rVV10 can choose the wrong magnetic order, or give one to a crystal that really has none."], "caution": "Some of these results are doubtful; see the notes after them.", "structure": {"cell": {"a": 8.275, "b": 11.277, "c": 4.065, "beta": 90.61}, "sites": [["Na", "4e", 0.25, 0.25, 0], ["Cu", "2c", 0, 0, 0.5], ["Br", "4h", 0, 0.2211, 0.5], ["Br", "4i", 0.2289, 0, 0.8826]], "relaxed_in": "r²SCAN+U+rVV10 (U = 3 eV on Cu)", "before_relaxation": {"source": "a calculated one, made by putting other elements into a structure from the Materials Project or the Crystallography Open Database and relaxing it with the learned potential PET-OMat", "space_group": "C2/m", "cell": {"a": 8.499, "b": 11.385, "c": 4.258, "beta": 91.17}, "sites": [["Na", "4e", 0.25, 0.25, 0], ["Cu", "2c", 0, 0, 0.5], ["Br", "4h", 0, 0.2194, 0.5], ["Br", "4i", 0.2286, 0, 0.8573]]}}, "values": {"formation_energy_eV_per_atom": -1.182, "energy_above_hull_meV_per_atom": 40, "band_gap_eV": 1.15, "gap_is_direct": false, "least_direct_gap_eV": 1.25, "density_g_per_cm3": 3.76, "volume_Å3_per_atom": 27.1, "magnetic_order": "antiferromagnetic", "kind_of_order_is_decided_in_this_method": true, "net_moment_μB_per_formula_unit": 0.0, "dimensions_of_bonding": 3, "is_polar": false, "nearest_neighbours_Å": {"Cu–Br": 2.44, "Na–Br": 2.86}, "neighbours": {"Na": "6 Br (2 at 2.86, 2 at 2.90 and 2 at 2.93 Å) [NaBr₆ octahedron, angles 74 to 106°]", "Cu": "6 Br (2 at 2.44, 2 at 2.49 and 2 at 3.16 Å) [CuBr₆ octahedron, uneven bonds]", "Br1": "1 Cu at 2.49 Å and 4 Na (2 at 2.90 and 2 at 2.93 Å)", "Br2": "2 Cu at 2.44 and 3.16 Å and 2 Na at 2.86 Å"}, "lowest_mixture_of_other_formulas": [{"formula": "NaBr", "space_group": "Fm-3m", "share_of_atoms": 0.571, "formation_energy_eV_per_atom": -1.8, "structure_is_from": "the Materials Project"}, {"formula": "CuBr2", "space_group": "C2/m", "share_of_atoms": 0.429, "formation_energy_eV_per_atom": -0.451, "structure_is_from": "the Materials Project"}], "energy_above_that_mixture_meV_per_atom": 40}, "notes_on_the_results": {"notes": ["Through its 6 Br, Na shares edges with 4 Na and 4 Cu, and corners with 6 Na (Na–Br–Na 160 to 167°). Through its 6 Br, Cu shares edges with 8 Na and 2 Cu.", "Another structure of this formula, one built by analogy with a form of Cs₂CuBr₄, in space group Cmcm, lies 66 meV per atom above the crystal.", "Occupations of the d shells' natural orbitals, out of 1 for each spin, with U = 3 eV on Cu: Cu, majority 1.00 × 4, 0.99 and minority 1.00 × 3, 0.99, 0.54.", "The electrons with a U may settle in several states, and this is the lowest that a search found in this cell."]}, "run_times": {"relaxation_and_ground_state": ["r²SCAN+U+rVV10 single point, 11 runs: from 8 s (7 atoms, 32 k-points, light settings) to 18 s (14 atoms, 20 k-points, spin-polarised, light settings) on 4 vCPUs (Intel Xeon), summing to 2.6 min.", "r²SCAN+U+rVV10 single point, 4 runs (spin-polarised): from 5 s (14 atoms, 24 k-points, light settings) to 22 s (14 atoms, 108 k-points) on 16 vCPUs, summing to 46 s.", "r²SCAN+U+rVV10 search for the lowest filling of the orbitals, 2 runs (spin-polarised, light settings): 20 s (7 atoms, 12 k-points) and 27 s (14 atoms, 8 k-points) on 4 vCPUs (Intel Xeon).", "r²SCAN+U+rVV10 relaxation (7 atoms, 54 k-points, spin-polarised, 5 steps): 17 s on 16 vCPUs (Intel Xeon).", "r²SCAN+U+rVV10 single point with band energies, 2 runs (14 atoms, 108 k-points, spin-polarised): 18 s (bands at 71 k-points) and 38 s (bands at 88 k-points) on 16 vCPUs (Intel Xeon).", "Together these used 45 vCPU-minutes."]}}